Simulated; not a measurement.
{"formula": "Mo0.629W0.371Se2", "space_group": "R3m", "property": "random alloy", "of": {"alloy": "Mo1-xWxSe2", "x": 0.371}, "method": {"name": "r²SCAN+rVV10 on a special quasirandom cell of 105 atoms, at 0 K and without the entropy of mixing; the gap is HSE06's without spin–orbit coupling, self-consistent on one k-point, plus what a dense mesh adds in the end members, and with degenerate band edges averaged", "program": "The DFT code, and icet 4.0 for the arrangement", "known_error": "In our tests on 150 semiconductors to which it gave 1 to 4 eV, HSE06 missed the measured gap by 0.3 eV on average, and was up to about 1 eV too narrow in ionic ones; in 15 alloys, mostly of tetrahedral semiconductors, its bowing was 0.2 eV off on average."}, "notes": ["A point with no name holds a band edge of an end member, and in the alloy may lie on a valley's slope.", "The distances are means over each shared site's 6 nearest atoms.", "The formation energy is relative to bcc W, bcc Mo and trigonal Se.", "Coordinates of k are in the reciprocal axes of the conventional cell."], "values": {"band_gap_eV": 1.44, "band_gap_with_spin_orbit_eV": 1.38, "gap_type": "indirect", "valence_top_at": "zone-boundary point k = (0, 0, 1.5)", "conduction_bottom_at": "near k = (0.19, 0.19, 0)", "least_direct_gap_eV": 1.92, "gaps_to_the_conduction_edge_at_other_points_eV": {"near k = (0.33, 0.33, 0.25)": 1.56}, "bowing_at_this_x_eV": 0.06, "bowing_with_spin_orbit_eV": 0.0, "end_members_gaps_in_this_structure_eV": {"MoSe2": 1.41, "WSe2": 1.54}, "mixing_energy_meV_per_atom": -1.2, "interaction_parameter_eV_per_shared_site": -0.015, "formation_energy_eV_per_atom": -0.702, "density_g_per_cm3": 7.68, "volume_Å3_per_atom": 20.66, "volume_above_vegards_law_percent": -0.1, "mean_nearest_neighbour_distances_Å": {"Mo–Se": 2.53, "W–Se": 2.53}}, "structure": {"cell": {"a": 3.307, "c": 19.633}, "sites": [[{"Mo": 0.629, "W": 0.371}, "3a", 0, 0, 0], ["Se", "3a", 0, 0, 0.2489], ["Se", "3a", 0, 0, 0.4178]], "relaxed_in": "r²SCAN+rVV10", "starting_structure": "one between the relaxed MoSe2 and WSe2, both begun in the structure of MoSe2, which is a calculated one from the Open Quantum Materials Database"}, "ground_state": {"method": "r²SCAN+rVV10", "program": "dft", "energy_above_hull_meV_per_atom": 1}, "notes_on_the_results": {"notes": ["The gap with spin–orbit coupling is HSE06's, less the 0.06 eV that the coupling takes from r²SCAN+rVV10's gap in this cell.", "The structure is the supercell's average, in MoSe2's symmetry, and the atoms lie up to 0.02 Å from its sites. A learned potential took the relaxation's first steps, and DFT finished it."]}, "run_times": {"this_property": ["r²SCAN+rVV10 single point, 2 runs (3 atoms, 196 k-points, spin-polarised): 5 s each on 4 vCPUs (AMD EPYC).", "r²SCAN+rVV10 relaxation, 3 runs (3 atoms): from 3 s (196 k-points, 2 steps) to 7 s (722 k-points, 4 steps) on 4 vCPUs (AMD EPYC), summing to 15 s.", "r²SCAN+rVV10 single point with band energies, 3 runs (3 atoms, 196 k-points): from 3 s (bands at 19 k-points) to 5 s (bands at 112 k-points) on 4 vCPUs (AMD EPYC), summing to 11 s.", "The learned potential PET-MAD, first guess at the structure, which DFT may not use (3 atoms): 10 s on 4 vCPUs (AMD EPYC).", "r²SCAN+rVV10 relaxation, 2 runs (3 atoms): 10 s (196 k-points, 7 steps) and 13 s (722 k-points, 4 steps) on 4 vCPUs (AMD EPYC).", "r²SCAN+rVV10 relaxation (105 atoms, 2×2×2 k-mesh, 6 steps): 3.9 min on 16 vCPUs (AMD EPYC).", "r²SCAN+rVV10 single point with band energies, 5 runs (3 atoms): from 6 s (196 k-points, bands at 26 k-points) to 9 s (196 k-points, bands at 112 k-points) on 4 vCPUs (AMD EPYC), summing to 33 s.", "r²SCAN+rVV10 single point with band energies (105 atoms, 1 k-point, bands at 10 k-points): 1.9 min on 16 vCPUs (AMD EPYC).", "The learned potential PET-MAD, relaxations of the shaken end members, with the choice of their supercell (105 atoms): 68 s on 4 vCPUs (AMD EPYC).", "HSE06 single point with band energies, 4 runs (3 atoms, bands at 3 k-points): from 12 s (35 k-points) to 16 s (256 k-points) on 16 vCPUs (AMD EPYC), summing to 57 s.", "icet and the learned potential PET-MAD, search for a special quasirandom structure, and its relaxation to start DFT from (105 atoms): 58 s on 4 vCPUs (AMD EPYC).", "r²SCAN+rVV10 single point, 2 runs (3 atoms, 280 k-points): 9 to 10 s each on 4 vCPUs (AMD EPYC).", "r²SCAN+rVV10+SOC single point with band energies, 2 runs (3 atoms, 35 k-points, bands at 3 k-points): 9 to 11 s each on 4 vCPUs (AMD EPYC).", "r²SCAN+rVV10+SOC single point with band energies (105 atoms, 1 k-point, bands at 2 k-points): 7.3 min on 16 vCPUs (Intel Xeon).", "HSE06 single point with unfolded bands (105 atoms, 1 k-point, bands at 3 k-points): 55 min on 32 vCPUs (AMD EPYC).", "Together these used 33 vCPU-hours.", "Its runs, timed or not, include those on its pure end members."]}}